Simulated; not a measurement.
{"series": "Ions by the loss of X from Mo(NtBu)X2, in the gas", "what_changes": "the ligand X", "about": "These values are gathered from the members' own records, and the series may have further members that aren't given here. A pair of members is compared in the methods that have both. The methods disagree on it if two put it in opposite orders, each by more than any stated margin, and it's otherwise too close to tell if one is within that margin. Signs are counted likewise. A percentage is null where the mean size is within the margin. Agreement between methods doesn't show that they're right.", "quantities": [{"quantity": "the threshold at 0 K of dissociative attachment, with the electron on what is lost, in eV", "methods_and_checks": ["A threshold is the least energy that an electron has to bring for the parts at rest, with no barrier or resonance calculated, and a negative one means that the step gives out energy. Single points in PySCF, in a triple-zeta basis with diffuse functions (quadruple zeta for CCSD(T)), on ωB97X-D3(BJ) structures, with a shared spin–orbit shift and, unless the value is vertical, zero-point energy. A member may never have been made. Each ion has the lowest form that any start reached. Other isomers weren't searched for, and may lie lower. Thresholds of attachment aren't checked against measurements."], "members": [{"member": "e⁻ + Mo(NtBu)H2 → Mo(NtBu)H + H⁻ (X = H)", "ωB97M-V": 2.08, "PBE0-D3(BJ)": 2.1, "r²SCAN-D4": 2.06, "B2GP-PLYP-D3(BJ)": 2.31, "CCSD(T)": 2.09}, {"member": "e⁻ + Mo(NtBu)Me2 → Mo(NtBu)Me + CH3⁻ (X = Me)", "ωB97M-V": 2.61, "PBE0-D3(BJ)": 2.66, "r²SCAN-D4": 2.62, "B2GP-PLYP-D3(BJ)": 2.72}, {"member": "e⁻ + Mo(NtBu)F2 → Mo(NtBu)F + F⁻ (X = F)", "ωB97M-V": 2.03, "PBE0-D3(BJ)": 1.99, "r²SCAN-D4": 2.1, "B2GP-PLYP-D3(BJ)": 1.96}, {"member": "e⁻ + Mo(NtBu)Cl2 → Mo(NtBu)Cl + Cl⁻ (X = Cl)", "ωB97M-V": 0.65, "PBE0-D3(BJ)": 0.67, "r²SCAN-D4": 0.69, "B2GP-PLYP-D3(BJ)": 0.79}, {"member": "e⁻ + Mo(NtBu)Br2 → Mo(NtBu)Br + Br⁻ (X = Br)", "ωB97M-V": 0.34, "PBE0-D3(BJ)": 0.37, "r²SCAN-D4": 0.37, "B2GP-PLYP-D3(BJ)": 0.55}, {"member": "e⁻ + Mo(NtBu)(NH2)2 → Mo(NtBu)(NH2) + NH2⁻ (X = NH2, amido)", "note": "The methods disagree on the spin of Mo(NtBu)(NH2)2: the triplet is lower in PBE0-D3(BJ) and r²SCAN-D4, by up to 0.17 eV. The relaxed Mo(NtBu)(NH2)2 is taken as the singlet in every method.", "ωB97M-V": 2.83, "PBE0-D3(BJ)": 2.67, "r²SCAN-D4": 2.67, "B2GP-PLYP-D3(BJ)": 2.99}, {"member": "e⁻ + Mo(NtBu)(NMe2)2 → Mo(NtBu)(NMe2) + NMe2⁻ (X = NMe2, dimethylamido)", "note": "The methods disagree on the spin of Mo(NtBu)(NMe2)2: the triplet is lower in PBE0-D3(BJ), by up to 0.02 eV. The relaxed Mo(NtBu)(NMe2)2 is taken as the singlet in every method.", "ωB97M-V": 2.65, "PBE0-D3(BJ)": 2.47, "r²SCAN-D4": 2.45, "B2GP-PLYP-D3(BJ)": 2.98}, {"member": "e⁻ + Mo(NtBu)(OH)2 → Mo(NtBu)(OH) + OH⁻ (X = OH, hydroxo)", "note": "The methods disagree on the spin of Mo(NtBu)(OH)2: the triplet is lower in PBE0-D3(BJ) and r²SCAN-D4, by up to 0.09 eV. The relaxed Mo(NtBu)(OH)2 is taken as the singlet in every method.", "ωB97M-V": 2.56, "PBE0-D3(BJ)": 2.4, "r²SCAN-D4": 2.49, "B2GP-PLYP-D3(BJ)": 2.64}], "agreement": {"margin": 0.05, "all methods": {"on_each_member's_sign": {"agree": 8, "disagree": 0}, "on_each_pair's_order": {"agree": 22, "disagree": 1, "too_close_to_tell": 5}}, "PBE0-D3(BJ) against ωB97M-V": {"on_each_member's_sign": {"agree": 8, "disagree": 0}, "on_each_pair's_order": {"agree": 24, "disagree": 0, "too_close_to_tell": 4}, "mean_difference": -0.0525, "mean_absolute_difference_as_percent_of_the_mean_size": 4.2, "mean_absolute_difference_in_changes_between_members_as_percent_of_their_mean_size": 10.7}, "r²SCAN-D4 against ωB97M-V": {"on_each_member's_sign": {"agree": 8, "disagree": 0}, "on_each_pair's_order": {"agree": 23, "disagree": 0, "too_close_to_tell": 5}, "mean_difference": -0.0375, "mean_absolute_difference_as_percent_of_the_mean_size": 3.8, "mean_absolute_difference_in_changes_between_members_as_percent_of_their_mean_size": 10.9}, "B2GP-PLYP-D3(BJ) against ωB97M-V": {"on_each_member's_sign": {"agree": 8, "disagree": 0}, "on_each_pair's_order": {"agree": 24, "disagree": 0, "too_close_to_tell": 4}, "mean_difference": 0.149, "mean_absolute_difference_as_percent_of_the_mean_size": 8.4, "mean_absolute_difference_in_changes_between_members_as_percent_of_their_mean_size": 13.1}}}, {"quantity": "the threshold at 0 K of dissociative ionisation, in eV", "methods_and_checks": ["A threshold is the least energy that an electron has to bring for the parts at rest, with no barrier or resonance calculated, and a negative one means that the step gives out energy. Single points in PySCF, in a triple-zeta basis with diffuse functions (quadruple zeta for CCSD(T)), on ωB97X-D3(BJ) structures, with a shared spin–orbit shift and, unless the value is vertical, zero-point energy. A member may never have been made. Each ion has the lowest form that any start reached. Other isomers weren't searched for, and may lie lower. The check that follows covers only the members that are marked as within it. On 16 measured thresholds of dissociative ionisation (of halomethanes, three hydrides and three carbonyls), ωB97M-V is off by a mean of 0.25 eV (2.1%), which passes the limit of 3% that was set beforehand, as do its trends."], "members": [{"member": "e⁻ + Mo(NtBu)H2 → Mo(NtBu)H⁺ + H + 2 e⁻ (X = H)", "note": "In the reference determinant of B2GP-PLYP-D3(BJ), Mo(NtBu)H⁺ is a mixture of spins (⟨S²⟩ is 2.32, against 2.00 for a pure triplet), which makes B2GP-PLYP-D3(BJ) less sure.", "ωB97M-V": 9.35, "PBE0-D3(BJ)": 9.16, "r²SCAN-D4": 9.2, "B2GP-PLYP-D3(BJ)": 9.25, "CCSD(T)": 9.27}, {"member": "e⁻ + Mo(NtBu)Me2 → Mo(NtBu)Me⁺ + CH3 + 2 e⁻ (X = Me)", "note": "In the reference determinant of B2GP-PLYP-D3(BJ), Mo(NtBu)Me⁺ is a mixture of spins (⟨S²⟩ is 2.30, against 2.00 for a pure triplet), which makes B2GP-PLYP-D3(BJ) less sure.", "ωB97M-V": 9.04, "PBE0-D3(BJ)": 8.91, "r²SCAN-D4": 8.78, "B2GP-PLYP-D3(BJ)": 8.95}, {"member": "e⁻ + Mo(NtBu)F2 → Mo(NtBu)F⁺ + F + 2 e⁻ (X = F)", "note": "In the reference determinant of B2GP-PLYP-D3(BJ), Mo(NtBu)F⁺ is a mixture of spins (⟨S²⟩ is 2.28, against 2.00 for a pure triplet), which makes B2GP-PLYP-D3(BJ) less sure.", "ωB97M-V": 12.83, "PBE0-D3(BJ)": 12.69, "r²SCAN-D4": 12.8, "B2GP-PLYP-D3(BJ)": 12.82}, {"member": "e⁻ + Mo(NtBu)Cl2 → Mo(NtBu)Cl⁺ + Cl + 2 e⁻ (X = Cl)", "note": "In the reference determinant of B2GP-PLYP-D3(BJ), Mo(NtBu)Cl⁺ is a mixture of spins (⟨S²⟩ is 2.28, against 2.00 for a pure triplet), which makes B2GP-PLYP-D3(BJ) less sure.", "ωB97M-V": 11.56, "PBE0-D3(BJ)": 11.51, "r²SCAN-D4": 11.55, "B2GP-PLYP-D3(BJ)": 11.62}, {"member": "e⁻ + Mo(NtBu)Br2 → Mo(NtBu)Br⁺ + Br + 2 e⁻ (X = Br)", "note": "In the reference determinant of B2GP-PLYP-D3(BJ), Mo(NtBu)Br⁺ is a mixture of spins (⟨S²⟩ is 2.29, against 2.00 for a pure triplet), which makes B2GP-PLYP-D3(BJ) less sure.", "ωB97M-V": 10.83, "PBE0-D3(BJ)": 10.87, "r²SCAN-D4": 10.91, "B2GP-PLYP-D3(BJ)": 11.0}, {"member": "e⁻ + Mo(NtBu)(NH2)2 → Mo(NtBu)(NH2)⁺ + NH2 + 2 e⁻ (X = NH2, amido)", "note": "The methods disagree on the spin of Mo(NtBu)(NH2)2: the triplet is lower in PBE0-D3(BJ) and r²SCAN-D4, by up to 0.17 eV. The relaxed Mo(NtBu)(NH2)2 is taken as the singlet in every method. In the reference determinant of B2GP-PLYP-D3(BJ), Mo(NtBu)(NH2)⁺ is a mixture of spins (⟨S²⟩ is 2.29, against 2.00 for a pure triplet), which makes B2GP-PLYP-D3(BJ) less sure.", "ωB97M-V": 10.08, "PBE0-D3(BJ)": 9.73, "r²SCAN-D4": 9.68, "B2GP-PLYP-D3(BJ)": 10.21}, {"member": "e⁻ + Mo(NtBu)(NMe2)2 → Mo(NtBu)(NMe2)⁺ + NMe2 + 2 e⁻ (X = NMe2, dimethylamido)", "note": "The methods disagree on the spin of Mo(NtBu)(NMe2)2: the triplet is lower in PBE0-D3(BJ), by up to 0.02 eV. The relaxed Mo(NtBu)(NMe2)2 is taken as the singlet in every method. The methods disagree on the spin of Mo(NtBu)(NMe2)⁺: the singlet is lower in B2GP-PLYP-D3(BJ), by up to 0.02 eV. The relaxed Mo(NtBu)(NMe2)⁺ is taken as the triplet in every method. Its own record has more doubts.", "ωB97M-V": 9.42, "PBE0-D3(BJ)": 9.08, "r²SCAN-D4": 9.0, "B2GP-PLYP-D3(BJ)": 9.67}, {"member": "e⁻ + Mo(NtBu)(OH)2 → Mo(NtBu)(OH)⁺ + OH + 2 e⁻ (X = OH, hydroxo)", "note": "The methods disagree on the spin of Mo(NtBu)(OH)2: the triplet is lower in PBE0-D3(BJ) and r²SCAN-D4, by up to 0.09 eV. The relaxed Mo(NtBu)(OH)2 is taken as the singlet in every method. In the reference determinant of B2GP-PLYP-D3(BJ), Mo(NtBu)(OH)⁺ is a mixture of spins (⟨S²⟩ is 2.24, against 2.00 for a pure triplet), which makes B2GP-PLYP-D3(BJ) less sure.", "ωB97M-V": 11.25, "PBE0-D3(BJ)": 10.96, "r²SCAN-D4": 11.02, "B2GP-PLYP-D3(BJ)": 11.36}], "agreement": {"margin": 0.05, "all methods": {"on_each_member's_sign": {"agree": 8, "disagree": 0}, "on_each_pair's_order": {"agree": 27, "disagree": 1}}, "PBE0-D3(BJ) against ωB97M-V": {"on_each_member's_sign": {"agree": 8, "disagree": 0}, "on_each_pair's_order": {"agree": 27, "disagree": 1}, "mean_difference": -0.181, "mean_absolute_difference_as_percent_of_the_mean_size": 1.8, "mean_absolute_difference_in_changes_between_members_as_percent_of_their_mean_size": 10.7}, "r²SCAN-D4 against ωB97M-V": {"on_each_member's_sign": {"agree": 8, "disagree": 0}, "on_each_pair's_order": {"agree": 27, "disagree": 1}, "mean_difference": -0.177, "mean_absolute_difference_as_percent_of_the_mean_size": 1.9, "mean_absolute_difference_in_changes_between_members_as_percent_of_their_mean_size": 14.2}, "B2GP-PLYP-D3(BJ) against ωB97M-V": {"on_each_member's_sign": {"agree": 8, "disagree": 0}, "on_each_pair's_order": {"agree": 28, "disagree": 0}, "mean_difference": 0.065, "mean_absolute_difference_as_percent_of_the_mean_size": 1.1, "mean_absolute_difference_in_changes_between_members_as_percent_of_their_mean_size": 9.6}}}, {"quantity": "the threshold at 0 K of dissociative attachment, with the electron on what remains, in eV", "methods_and_checks": ["A threshold is the least energy that an electron has to bring for the parts at rest, with no barrier or resonance calculated, and a negative one means that the step gives out energy. Single points in PySCF, in a triple-zeta basis with diffuse functions (quadruple zeta for CCSD(T)), on ωB97X-D3(BJ) structures, with a shared spin–orbit shift and, unless the value is vertical, zero-point energy. A member may never have been made. Each ion has the lowest form that any start reached. Other isomers weren't searched for, and may lie lower. Thresholds of attachment aren't checked against measurements."], "members": [{"member": "e⁻ + Mo(NtBu)H2 → Mo(NtBu)H⁻ + H (X = H)", "note": "The methods disagree on the spin of Mo(NtBu)H⁻: the quintet is lower in PBE0-D3(BJ) and r²SCAN-D4, by up to 0.15 eV. The relaxed Mo(NtBu)H⁻ is taken as the triplet in every method. In the reference determinant of B2GP-PLYP-D3(BJ), Mo(NtBu)H⁻ is a mixture of spins (⟨S²⟩ is 2.41, against 2.00 for a pure triplet), which makes B2GP-PLYP-D3(BJ) less sure.", "ωB97M-V": 1.94, "PBE0-D3(BJ)": 2.05, "r²SCAN-D4": 2.14, "B2GP-PLYP-D3(BJ)": 2.0, "CCSD(T)": 1.88}, {"member": "e⁻ + Mo(NtBu)Me2 → Mo(NtBu)Me⁻ + CH3 (X = Me)", "note": "In the reference determinant of B2GP-PLYP-D3(BJ), Mo(NtBu)Me⁻ is a mixture of spins (⟨S²⟩ is 2.35, against 2.00 for a pure triplet), which makes B2GP-PLYP-D3(BJ) less sure.", "ωB97M-V": 1.72, "PBE0-D3(BJ)": 1.94, "r²SCAN-D4": 1.89, "B2GP-PLYP-D3(BJ)": 1.81}, {"member": "e⁻ + Mo(NtBu)F2 → Mo(NtBu)F⁻ + F (X = F)", "note": "In the reference determinant of B2GP-PLYP-D3(BJ), Mo(NtBu)F⁻ is a mixture of spins (⟨S²⟩ is 2.18, against 2.00 for a pure triplet), which makes B2GP-PLYP-D3(BJ) less sure.", "ωB97M-V": 4.15, "PBE0-D3(BJ)": 4.35, "r²SCAN-D4": 4.62, "B2GP-PLYP-D3(BJ)": 4.15}, {"member": "e⁻ + Mo(NtBu)Cl2 → Mo(NtBu)Cl⁻ + Cl (X = Cl)", "note": "In the reference determinant of B2GP-PLYP-D3(BJ), Mo(NtBu)Cl⁻ is a mixture of spins (⟨S²⟩ is 2.17, against 2.00 for a pure triplet), which makes B2GP-PLYP-D3(BJ) less sure.", "ωB97M-V": 2.86, "PBE0-D3(BJ)": 3.19, "r²SCAN-D4": 3.37, "B2GP-PLYP-D3(BJ)": 2.97}, {"member": "e⁻ + Mo(NtBu)Br2 → Mo(NtBu)Br⁻ + Br (X = Br)", "note": "In the reference determinant of B2GP-PLYP-D3(BJ), Mo(NtBu)Br⁻ is a mixture of spins (⟨S²⟩ is 2.18, against 2.00 for a pure triplet), which makes B2GP-PLYP-D3(BJ) less sure.", "ωB97M-V": 2.16, "PBE0-D3(BJ)": 2.59, "r²SCAN-D4": 2.77, "B2GP-PLYP-D3(BJ)": 2.42}, {"member": "e⁻ + Mo(NtBu)(NH2)2 → Mo(NtBu)(NH2)⁻ + NH2 (X = NH2, amido)", "note": "The methods disagree on the spin of Mo(NtBu)(NH2)2: the triplet is lower in PBE0-D3(BJ) and r²SCAN-D4, by up to 0.17 eV. The relaxed Mo(NtBu)(NH2)2 is taken as the singlet in every method. In the reference determinant of B2GP-PLYP-D3(BJ), Mo(NtBu)(NH2)⁻ is a mixture of spins (⟨S²⟩ is 2.31, against 2.00 for a pure triplet), which makes B2GP-PLYP-D3(BJ) less sure.", "ωB97M-V": 2.6, "PBE0-D3(BJ)": 2.62, "r²SCAN-D4": 2.68, "B2GP-PLYP-D3(BJ)": 2.85}, {"member": "e⁻ + Mo(NtBu)(NMe2)2 → Mo(NtBu)(NMe2)⁻ + NMe2 (X = NMe2, dimethylamido)", "note": "The methods disagree on the spin of Mo(NtBu)(NMe2)2: the triplet is lower in PBE0-D3(BJ), by up to 0.02 eV. The relaxed Mo(NtBu)(NMe2)2 is taken as the singlet in every method. In the reference determinant of B2GP-PLYP-D3(BJ), Mo(NtBu)(NMe2)⁻ is a mixture of spins (⟨S²⟩ is 2.26, against 2.00 for a pure triplet), which makes B2GP-PLYP-D3(BJ) less sure.", "ωB97M-V": 2.24, "PBE0-D3(BJ)": 2.3, "r²SCAN-D4": 2.35, "B2GP-PLYP-D3(BJ)": 2.69}, {"member": "e⁻ + Mo(NtBu)(OH)2 → Mo(NtBu)(OH)⁻ + OH (X = OH, hydroxo)", "note": "The methods disagree on the spin of Mo(NtBu)(OH)2: the triplet is lower in PBE0-D3(BJ) and r²SCAN-D4, by up to 0.09 eV. The relaxed Mo(NtBu)(OH)2 is taken as the singlet in every method. In the reference determinant of B2GP-PLYP-D3(BJ), Mo(NtBu)(OH)⁻ is a mixture of spins (⟨S²⟩ is 2.21, against 2.00 for a pure triplet), which makes B2GP-PLYP-D3(BJ) less sure.", "ωB97M-V": 3.3, "PBE0-D3(BJ)": 3.34, "r²SCAN-D4": 3.54, "B2GP-PLYP-D3(BJ)": 3.49}], "agreement": {"margin": 0.05, "all methods": {"on_each_member's_sign": {"agree": 8, "disagree": 0}, "on_each_pair's_order": {"agree": 26, "disagree": 2}}, "PBE0-D3(BJ) against ωB97M-V": {"on_each_member's_sign": {"agree": 8, "disagree": 0}, "on_each_pair's_order": {"agree": 26, "disagree": 1, "too_close_to_tell": 1}, "mean_difference": 0.176, "mean_absolute_difference_as_percent_of_the_mean_size": 6.7, "mean_absolute_difference_in_changes_between_members_as_percent_of_their_mean_size": 18.6}, "r²SCAN-D4 against ωB97M-V": {"on_each_member's_sign": {"agree": 8, "disagree": 0}, "on_each_pair's_order": {"agree": 26, "disagree": 2}, "mean_difference": 0.299, "mean_absolute_difference_as_percent_of_the_mean_size": 11.4, "mean_absolute_difference_in_changes_between_members_as_percent_of_their_mean_size": 25.3}, "B2GP-PLYP-D3(BJ) against ωB97M-V": {"on_each_member's_sign": {"agree": 8, "disagree": 0}, "on_each_pair's_order": {"agree": 28, "disagree": 0}, "mean_difference": 0.176, "mean_absolute_difference_as_percent_of_the_mean_size": 6.7, "mean_absolute_difference_in_changes_between_members_as_percent_of_their_mean_size": 17.9}}}]}